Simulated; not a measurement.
{"formula": "Mn4Se2S3", "space_group": "C2/m", "property": "Bader charges", "method": {"name": "r²SCAN, with Bader's analysis of the density", "program": "our DFT code", "known_error": "In our tests on over 100 crystals, our DFT code's and VASP's mean charges of an element differed by 0.01 e in the median, and by about 0.3 e at most, in perchlorates, where our DFT code's match a calculation with all the electrons."}, "notes": ["Sites are numbered by element in the order of the structure's list, and are given only where an element's atoms differ by 0.05 e or more.", "A Bader charge is not an oxidation state: in a salt it's usually smaller, and in an alloy it also counts how the atoms share the space.", "Our own script averages the atoms' charges, and gives any maximum of the density on a bond between two like atoms of a non-metal or metalloid to those atoms.", "Electrons between the atoms, as in an electride, count as an atom's unless the density has a maximum there.", "The remaining notes are on the crystal's structure and ground state.", "Without a U, r²SCAN can turn an insulating sulfide or selenide with moments into a metal, as r²SCAN did GaV₄S₈ in our tests, though most such metals had no gap in HSE06 either.", "r²SCAN can give a metal moments that are too large, or that the real one lacks, and can choose the wrong order.", "r²SCAN's large moments on Mn made several metals' volumes over 5% too large in our tests."], "caution": "The crystal's structure or ground state is in some doubt; see the notes after the results.", "values": {"mean_charges_e": {"Mn": 1.27, "Se": -0.84, "S": -1.14}, "charges_of_unlike_sites_e": {"S1": -1.19, "S2": -1.11}, "mean_basin_volumes_Å3": {"Mn": 11.0, "Se": 28.4, "S": 23.3}}, "structure": {"cell": {"a": 12.07, "b": 3.57, "c": 8.985, "beta": 118.25}, "sites": [["Mn", "4i", 0.2015, 0, 0.2972], ["Mn", "4i", 0.3977, 0, 0.1013], ["Se", "4i", 0.399, 0, 0.6062], ["S", "2a", 0, 0, 0], ["S", "4i", 0.2108, 0, 0.8133]], "relaxed_in": "r²SCAN", "starting_structure": "a calculated one from the Alexandria database"}, "ground_state": {"method": "r²SCAN", "program": "our DFT code", "energy_above_hull_meV_per_atom": 58, "magnetic_order": "antiferromagnetic"}, "notes_on_the_results": {"notes": ["The remaining notes are on the crystal's structure and ground state.", "In its magnetic order, a distortion strains the crystal by up to 0.6% and shifts atoms by up to 0.02 Å, which is averaged out in the structure that is given."]}, "run_times": {"this_property": ["Our DFT code, r²SCAN single point with Bader charges (18 atoms, 324 k-points, spin-polarised): 70 s on 16 vCPUs (AMD EPYC)."]}}